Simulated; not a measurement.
{"reaction": "[MoO₃F(OH)(H₂O)]²⁻ + HF ⇌ [MoO₃F₂(H₂O)]²⁻ + H₂O", "what": "Exchange of hydroxide, oxide or water for HF, to give Mo(VI) with 2 × fluoride, at a net charge of −2", "ligand": {"name": "fluoride", "as_a_neutral_molecule": "HF", "SMILES_without_its_movable_protons,_and_with_its_donors_numbered": "[F-:1]"}, "about": "An equilibrium in water at 25 °C and infinite dilution, of the sort that decides what wet etches, cleans and polishes dissolve and keep in solution. A complex here has one central atom, and is given in its lowest form found, with whatever number of bound waters that has. Ions and ligands are crossed to fill series, so many of these species would really precipitate, polymerise or react further, or form too slowly to be seen, and none of that is considered.", "series": ["Exchange of hydroxide, oxide or water for HF, to give M(VI) with 2 × fluoride, at a net charge of −2", "Exchange of hydroxide, oxide or water for L, with a charge of 0, to give Mo(VI) with 2 × L, at a net charge of −2", "Exchange of hydroxide, oxide or water for HF, to give Mo(VI) with n × fluoride, at a net charge of −2", "Exchange of hydroxide, oxide or water for HF, to give Mo(VI) with 2 × fluoride, at a net charge of q"], "method": {"solvent": "There are two models of the water, both inside a continuum. The fuller one gives each solute 12 explicit outer waters, beyond any that are bound to its centre. The other has no outer waters. The continuum has no hydrogen bonds, and hydrates small or highly charged ions too weakly, so without outer waters a reaction that neutralises charge is often too favourable by many powers of ten.", "structures": "The learned potential OrbMol-v2, with a cheap continuum and corrections from DFT, searched the number of bound waters, the donors, the protons' places, the shape and the conformation. The lowest forms were then relaxed in B3LYP-D4 by PySCF, in C-PCM water with SMD's radii, with def2-SVP on H to F, def2-TZVP on heavier atoms (less the main groups' f functions), and diffuse functions on N, chalcogens and halogens. They were ranked by their free energy in ωB97M-V, the main method, less 8 kJ/mol for each bound water, which is our estimate of its gain from outer waters. The lowest was given outer waters, as were any close second and any likely form with one or two more bound waters, which may last only among outer ones. The lowest of those was then taken, by that method and the potential's vibrations, or by DFT's own where those were in doubt. It's used in every method. The model with no outer waters uses the form from which that cluster was begun, which needn't be its own lowest. Except under its clusters, a species is described below as it is with no outer waters.", "outer_waters": "The learned potential searched about 250 arrangements of the outer waters on that form, and B3LYP-D4 relaxed the whole of the likeliest cluster in which the solute keeps its protons and ligands. Its vibrations are from one-sided differences of DFT's forces, less the potential's estimate of their anharmonic error. A solute X has the chemical potential of X(H₂O)₁₂, less that of (H₂O)₁₂ at a twelfth of the liquid's concentration. One minimum so stands for the liquid's many arrangements. Bound waters may come off as it relaxes, which leaves more than 12 outer ones, and those further ones are subtracted at water's own chemical potential. The solute's conformation isn't searched again among the waters, so it may keep an inner hydrogen bond that they would really open. A free ligand, or an ion with only water's ligands, usually has the mean of two or three independent searches. Any CCSD(T) value with outer waters is ωB97M-V's, plus what CCSD(T) changes in the reaction without them, in which each proton is for this counted as H₃O⁺ less H₂O. There is none if a species has another form among the waters.", "free_energies": "All methods share the terms for nuclear motion: a rigid rotor with B3LYP-D4's unscaled harmonic vibrations, from differences of its forces, with Grimme's free-rotor entropy for modes under about 100 cm⁻¹. Small imaginary wavenumbers, which waters' nearly free turns often give, count as real. The terms include the spin's multiplicity and the symmetry number, which for a complex and its clusters is that of its donors on the nearest ideal polyhedron, halved if it's chiral and its ligand isn't. A linear complex has the whole molecule's, if that is larger. Other forms, conformers and orbital degeneracy aren't counted. Solutes are at 1 mol/L, and water is the pure liquid.", "stand_ins": "So it searched again, with a closed-shell element standing in for the centre, for the forms and outer waters of [MoO₃F(OH)]²⁻, and for the forms and outer waters of [MoO₃F₂(H₂O)]²⁻. DFT relaxed both results with the real element, and the second was taken if it was clearly lower or a new form.", "energies": "Final energies are single points by PySCF, in the def2-TZVPD basis with density fitting, in SMD's continuum of water at 25 °C, with SMD18's radii for Br and I and at least 2 Å for each metal. Elements past Kr have def2's scalar-relativistic core potentials, and there is no other relativity, no spin–orbit coupling and no counterpoise correction. The second continuum is C-PCM, with 1.2 times the van der Waals radii (1.32 Å for H, and at least 2.4 Å for metals) and no surface tensions. The values in a vacuum are on the same structures. There most ions with two or more negative charges don't bind their last electrons, which only the basis holds in. CCSD(T) is a composite estimate of its basis limit in a vacuum, with ωB97M-V's solvation energy added: Hartree–Fock in quadruple zeta, MP2's correlation extrapolated from triple and quadruple zeta (both by PySCF), and Psi4's DLPNO-CCSD(T) less its local MP2 in triple zeta, with its normal cut-offs, but for a tight one on pairs and looser ones on triples. The bases are jun-cc-pV(n+d)Z for H, B to F and Al to Cl, cc-pwCVnZ for the d block, and aug-cc-pwCVnZ less its highest diffuse shell for the heavier p block, with core potentials from Cu on. The d block's outer cores and the heavier p block's d shells are correlated, and other cores are frozen. On 14 small reactions of ours, the local approximation was 0.014 eV (0.6% of their mean size) from canonical CCSD(T) on average, and at most 0.04 eV (3%), and bound every complex a little too weakly. The local approximation can err more for a metal's oxo ions than for other species. On seven such reactions it was within 0.04 eV of canonical CCSD(T) for four, and off by 1.0, 2.2 and 2.3 powers of ten for the rest, the last being for HMnO₄'s pKa with no outer waters, which it puts at −2.0 against the canonical −4.3 (about 50% off).", "water": "With outer waters, a water molecule's chemical potential is the step from (H₂O)₁₂ to (H₂O)₁₃, by the means of about 16 searches of each. Without them, it's that of one molecule in the continuum, at 55.34 mol/L.", "properties": "Charges, spins and Wiberg's bond orders are of ωB97M-V's orbitals in SMD, in intrinsic atomic orbitals that are built on the free atoms' Hartree–Fock orbitals. The frontier levels are that calculation's too, where the lowest empty one is often a diffuse state, and the dipole is about the centre of mass.", "tests": "Of 464 species that were searched again with twice the starts, 13 came out over 14 kJ/mol lower with outer waters, which is 2.5 powers of ten in a constant, and 13 as much higher. The largest fall was 25 kJ/mol. Of 925 searches of outer waters on ions that had several, 1 ended over 25 kJ/mol above their middle one, or the lower of two. Such a stray is left out, but wouldn't be noticed in a complex with a ligand, which nearly always has only one. In 189 reactions with no outer waters, ωB97M-V/def2-QZVPPD was 2.9 kJ/mol from the main method on average (4.2% of their free energies' mean size). In 189 reactions with no outer waters, ωB97M-V by Psi4 was 0.9 kJ/mol from the main method on average (1.3% of their free energies' mean size).", "runs": "The runs below include those on rival forms, whose warnings needn't apply to the forms that are used."}, "results": [{"model": "with 12 outer waters", "equation": "[MoO₃F(OH)(H₂O)]²⁻ + HF ⇌ [MoO₃F₂(H₂O)]²⁻ + H₂O", "known_error": "We found too few measured constants of this sort to check it. As a rough guide, this is the check of our binding constants. Against 553 binding constants that were measured, or follow from measured constants, ωB97M-V's values with 12 outer waters were 2.5 powers of ten off on average (50% of their mean size), with a mean error of +1.8.", "scatter": "Independent searches of one solute's outer waters scatter by about 6 kJ/mol, which here is a standard deviation of about 1.5 in the value.", "log₁₀ K of exchange": {"ωB97M-V": 7.5, "PBE0-D3(BJ)": 6.3, "r²SCAN-D4": 6.3}, "agreement": "The 3 methods agree in sign, and span 1.2, or 16% of ωB97M-V's value. They share the structures and the model of the water, whose errors aren't in that spread."}, {"model": "with no outer waters", "equation": "[MoO₃F(OH)]²⁻ + HF ⇌ [MoO₃F₂(H₂O)]²⁻", "known_error": "We found too few measured constants of this sort to check it. As a rough guide, this is the check of our binding constants. Against 553 binding constants that were measured, or follow from measured constants, ωB97M-V's values with no outer waters were 9.3 powers of ten off on average (185% of their mean size), with a mean error of +9.3.", "log₁₀ K of exchange": {"ωB97M-V": 5.0, "PBE0-D3(BJ)": 3.8, "r²SCAN-D4": 5.7, "LC-ωPBE-D3(BJ)": 4.7, "CCSD(T)": 4.2}, "agreement": "The 5 methods agree in sign, and span 1.9, or 38% of ωB97M-V's value. They share the structures and the model of the water, whose errors aren't in that spread.", "in_another_continuum": {"ωB97M-V in C-PCM": 4.9}}], "free_energy's_parts_kJ_per_mol": {"ωB97M-V energy in a vacuum": -51.0, "ωB97M-V SMD solvation": -14.2, "B3LYP-D4 nuclear motion, with spin and symmetry": 36.6, "total with no outer waters": -28.5, "ωB97M-V change to the model with outer waters": -14.1, "total with 12 outer waters": -42.6}, "species": [{"species": "[MoO₃F(OH)]²⁻", "spin": "singlet", "coordination_number": 5, "shape": "distorted trigonal bipyramidal", "opposite_each_other": ["F and O"], "bonds_to_the_centre": [{"donor": "F", "B3LYP-D4_lengths_Å": [2.148], "ωB97M-V_bond_orders": [0.29]}, {"donor": "O", "B3LYP-D4_lengths_Å": [1.752, 1.752, 1.754], "ωB97M-V_bond_orders": [1.43, 1.43, 1.47]}, {"donor": "OH", "B3LYP-D4_lengths_Å": [2.001], "ωB97M-V_bond_orders": [0.59]}], "ωB97M-V_charges_e": {"Mo": 1.87, "F": -0.76, "O, on average": -0.85, "OH": -0.57}, "most_positive_proton": {"on": "O", "ωB97M-V_charge_e": 0.379, "B3LYP-D4_bond_length_Å": 0.971}, "ωB97M-V_levels_eV": {"highest filled": -9.739, "lowest empty": 0.994}, "ωB97M-V_dipole_D": 1.94, "ωB97M-V_SMD_solvation_energy_kJ_per_mol": -905.9, "CCSD_T1_diagnostic": 0.0255, "B3LYP-D4_zero_point_energy_kJ_per_mol": 61.6, "symmetry_number": 1, "searched": {"relaxations by the learned potential": 396, "constitutions ranked by DFT": 14, "forms that DFT began to relax": 12}, "forms_compared_with_outer_waters": {"about": "Each is from its own search, and as DFT left it. Their free energies are by ωB97M-V and the learned potential's vibrations, and are unsure by about 10 kJ/mol. ", "forms": [{"form": "[MoO₃F(OH)(H₂O)]²⁻", "spin": "singlet", "shape": "octahedral", "donors": {"F": 1, "O": 3, "OH": 1, "H₂O": 1}, "free_energy_kJ_per_mol": 0}, {"form": "[MoO₃F(OH)]²⁻", "spin": "singlet", "shape": "trigonal bipyramidal", "donors": {"F": 1, "O": 3, "OH": 1}, "free_energy_kJ_per_mol": 7}]}, "its_clusters_with_outer_waters": [{"its_form_in_this_cluster": {"form": "[MoO₃F(OH)(H₂O)]²⁻", "spin": "singlet", "shape": "octahedral", "donors": {"F": 1, "O": 3, "OH": 1, "H₂O": 1}}, "hydrogen_bonds_given_to_the_outer_waters": 3, "hydrogen_bonds_taken_from_them": 11, "ωB97M-V_charge_on_them_e": -0.59, "B3LYP-D4_bonds_to_the_centre_Å": {"F": [2.22], "O": [1.733, 1.746, 1.767], "OH": [2.058], "H₂O": [2.522]}, "ωB97M-V_chemical_potential_less_that_with_no_outer_waters_kJ_per_mol": -12.9}]}, {"species": "HF", "spin": "singlet", "most_positive_proton": {"on": "F", "ωB97M-V_charge_e": 0.511, "B3LYP-D4_bond_length_Å": 0.936}, "ωB97M-V_most_negative_donor's_charge_e": -0.51, "ωB97M-V_levels_eV": {"highest filled": -14.327, "lowest empty": 2.126}, "ωB97M-V_dipole_D": 2.17, "ωB97M-V_SMD_solvation_energy_kJ_per_mol": -17.9, "CCSD_T1_diagnostic": 0.01, "B3LYP-D4_zero_point_energy_kJ_per_mol": 23.4, "symmetry_number": 1, "searched": {"relaxations by the learned potential": 88, "constitutions ranked by DFT": 1, "forms that DFT began to relax": 1}, "its_clusters_with_outer_waters": [{"hydrogen_bonds_given_to_the_outer_waters": 1, "hydrogen_bonds_taken_from_them": 2, "ωB97M-V_charge_on_them_e": 0.17, "ωB97M-V_chemical_potential_less_that_with_no_outer_waters_kJ_per_mol": -12.1}, {"hydrogen_bonds_given_to_the_outer_waters": 1, "hydrogen_bonds_taken_from_them": 1, "ωB97M-V_charge_on_them_e": 0.16, "ωB97M-V_chemical_potential_less_that_with_no_outer_waters_kJ_per_mol": -9.1}, {"hydrogen_bonds_given_to_the_outer_waters": 1, "hydrogen_bonds_taken_from_them": 2, "ωB97M-V_charge_on_them_e": 0.17, "ωB97M-V_chemical_potential_less_that_with_no_outer_waters_kJ_per_mol": -8.6}]}, {"species": "[MoO₃F₂(H₂O)]²⁻", "spin": "singlet", "coordination_number": 6, "shape": "distorted octahedral", "opposite_each_other": ["F and O", "F and O", "H₂O and O"], "bonds_to_the_centre": [{"donor": "F", "B3LYP-D4_lengths_Å": [2.066, 2.068], "ωB97M-V_bond_orders": [0.36, 0.36]}, {"donor": "O", "B3LYP-D4_lengths_Å": [1.743, 1.756, 1.756], "ωB97M-V_bond_orders": [1.5, 1.45, 1.45]}, {"donor": "H₂O", "B3LYP-D4_lengths_Å": [2.53], "ωB97M-V_bond_orders": [0.12]}], "ωB97M-V_charges_e": {"Mo": 1.87, "F, on average": -0.72, "O, on average": -0.83, "H₂O": 0.07}, "most_positive_proton": {"on": "O", "ωB97M-V_charge_e": 0.418, "B3LYP-D4_bond_length_Å": 0.971}, "ωB97M-V_levels_eV": {"highest filled": -9.581, "lowest empty": 0.965}, "ωB97M-V_dipole_D": 6.0, "ωB97M-V_SMD_solvation_energy_kJ_per_mol": -938.0, "CCSD_T1_diagnostic": 0.0241, "B3LYP-D4_zero_point_energy_kJ_per_mol": 94.9, "symmetry_number": 1, "searched": {"relaxations by the learned potential": 528, "constitutions ranked by DFT": 18, "forms that DFT began to relax": 12}, "other_forms": [{"form": "[MoO₃F₂]²⁻", "spin": "singlet", "shape": "trigonal bipyramidal", "donors": {"F": 2, "O": 3}, "free_energy_above_it_with_no_outer_waters_kJ_per_mol": {"ωB97M-V": -13.1, "PBE0-D3(BJ)": -16.6, "r²SCAN-D4": -7.5, "LC-ωPBE-D3(BJ)": -16.7}}, {"form": "[MoO₂F₂(OH)₂]²⁻", "spin": "singlet", "shape": "octahedral", "donors": {"F": 2, "O": 2, "OH": 2}, "free_energy_above_it_with_no_outer_waters_kJ_per_mol": {"ωB97M-V": 5.8, "PBE0-D3(BJ)": 8.7, "r²SCAN-D4": 7.4, "LC-ωPBE-D3(BJ)": 4.9}}], "B3LYP-D4_harmonic_wavenumbers_cm⁻¹": "92 113 131 149 162 217 240 289 334 339 363 375 425 466 479 791 812 916 1592 3749 3825", "B3LYP-D4_atoms_Å": "Mo 0.000 0.000 0.000; F -1.646 -1.064 -0.653; F 0.682 -1.946 -0.159; O 1.392 0.298 1.028; O -1.122 1.222 0.573; O 0.499 0.545 -1.579; O -0.809 -1.259 2.039; H -0.374 -2.117 1.899; H -1.754 -1.447 1.920", "forms_compared_with_outer_waters": {"about": "Each is from its own search, and as DFT left it. Their free energies are by ωB97M-V and the learned potential's vibrations, and are unsure by about 10 kJ/mol. ", "forms": [{"form": "[MoO₃F₂(H₂O)]²⁻", "spin": "singlet", "shape": "octahedral", "donors": {"F": 2, "O": 3, "H₂O": 1}, "free_energy_kJ_per_mol": 0}, {"form": "[MoO₃F₂]²⁻", "spin": "singlet", "shape": "trigonal bipyramidal", "donors": {"F": 2, "O": 3}, "free_energy_kJ_per_mol": 19}]}, "its_clusters_with_outer_waters": [{"hydrogen_bonds_given_to_the_outer_waters": 2, "hydrogen_bonds_taken_from_them": 9, "ωB97M-V_charge_on_them_e": -0.43, "B3LYP-D4_bonds_to_the_centre_Å": {"F": [2.097, 2.108], "O": [1.735, 1.755, 1.758], "H₂O": [2.336]}, "ωB97M-V_chemical_potential_less_that_with_no_outer_waters_kJ_per_mol": -36.9}], "the_first_cluster's_B3LYP-D4_atoms_Å": "Mo 0.000 0.000 0.000; F -1.889 -0.727 -0.547; F 0.397 -1.874 -0.879; O 1.628 -0.053 0.654; O -0.802 1.192 1.014; O 0.193 0.824 -1.514; O -0.484 -1.444 1.771; H -0.007 -2.303 1.848; H -1.422 -1.631 2.019; O -2.264 -1.090 -3.199; H -2.114 -0.953 -2.237; H -2.842 -1.866 -3.244; O -0.671 1.339 3.717; H -0.804 1.269 2.738; H -1.035 0.514 4.072; O -2.986 -3.144 -0.098; H -2.177 -3.707 -0.125; H -2.635 -2.255 -0.333; O 2.821 -2.211 -1.921; H 1.919 -2.144 -1.525; H 2.734 -2.864 -2.631; O 3.412 -1.112 4.190; H 2.850 -1.586 4.821; H 2.882 -0.317 3.918; O 2.064 1.014 3.169; H 1.143 1.136 3.491; H 1.943 0.665 2.255; O 2.643 0.454 -2.852; H 2.802 -0.478 -2.588; H 1.783 0.661 -2.428; O 3.098 -2.200 1.634; H 2.617 -1.447 1.219; H 3.285 -1.881 2.548; O -0.467 -4.333 -0.306; H -0.032 -4.380 0.570; H -0.168 -3.452 -0.628; O -3.059 -2.114 2.425; H -3.153 -2.623 1.579; H -3.067 -2.781 3.128; O 0.958 -3.784 2.046; H 0.982 -4.116 2.955; H 1.815 -3.293 1.910; O -2.037 3.381 -0.067; H -1.604 2.592 0.339; H -2.456 3.836 0.679"}], "run_times": ["a search by a learned potential (OrbMol-v2, with a cheap continuum), with single points by B3LYP-D4 in C-PCM water in PySCF, 4 runs (2 to 13 atoms): 18 to 69 s each on 8 vCPUs (AMD EPYC, Intel Xeon).", "relaxation of the likeliest forms by B3LYP-D4 in C-PCM water, in PySCF, 6 runs (2 to 10 atoms): 16 to 173 s each on 4 vCPUs (AMD EPYC).", "a search by a learned potential (OrbMol-v2, with a cheap continuum), with single points and forces by B3LYP-D4 in C-PCM water in PySCF, 2 runs (12 to 13 atoms): 150 to 159 s each on 8 vCPUs (AMD EPYC, Intel Xeon).", "relaxation of the likeliest forms by B3LYP-D4 in C-PCM water, in PySCF, 2 runs (12 to 13 atoms): 96 to 122 s each on 8 vCPUs (AMD EPYC).", "a search by a learned potential (OrbMol-v2, with a cheap continuum and a closed-shell stand-in for the centre), with single points and forces by B3LYP-D4 in C-PCM water in PySCF, 2 runs (12 to 13 atoms): 138 to 187 s each on 8 vCPUs (AMD EPYC).", "vibrations by B3LYP-D4 in C-PCM water, in PySCF, 6 runs (2 to 9 atoms): 5 to 220 s each on 4 vCPUs (AMD EPYC).", "def2-TZVPD single points in PySCF, in four functionals in SMD water, and in ωB97M-V also in C-PCM and a vacuum, 9 runs (2 to 9 atoms): 9 to 281 s each on 4 vCPUs (AMD EPYC, Intel Xeon).", "a search for forms with more bound waters by a learned potential (OrbMol-v2, with a cheap continuum), with single points by B3LYP-D4 in C-PCM water in PySCF, 2 runs (12 to 13 atoms): 42 to 43 s each on 8 vCPUs (AMD EPYC).", "a search of outer waters by a learned potential (OrbMol-v2, with a cheap continuum), 7 runs (38 to 46 atoms): 374 to 841 s each on 32 vCPUs (AMD EPYC, Intel Xeon).", "relaxation with outer waters by B3LYP-D4 in C-PCM water, in PySCF, 11 runs (38 to 46 atoms): 313 to 1,224 s each on 16 vCPUs (AMD EPYC, Intel Xeon).", "a search of outer waters by a learned potential (OrbMol-v2, with a cheap continuum), with a closed-shell stand-in for the centre, 4 runs (42 to 46 atoms): 460 to 1,050 s each on 32 vCPUs (AMD EPYC, Intel Xeon).", "def2-TZVPD single points in PySCF, in three functionals in SMD water, 4 runs (42 to 46 atoms): 686 to 1,249 s each on 16 vCPUs (AMD EPYC, Intel Xeon).", "vibrations with outer waters by B3LYP-D4 in C-PCM water, in PySCF, 7 runs (38 to 46 atoms): 856 to 1,860 s each on 32 vCPUs (AMD EPYC).", "def2-TZVPD single points in PySCF, in three functionals in SMD water, 3 runs (38 atoms): 551 to 857 s each on 8 vCPUs (AMD EPYC, Intel Xeon).", "a search by a learned potential (OrbMol-v2, with a cheap continuum and a closed-shell stand-in for the centre), with single points by B3LYP-D4 in C-PCM water in PySCF (12 atoms): 64 s on 8 vCPUs (AMD EPYC)."]}